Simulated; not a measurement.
{"formula": "BaTaP", "space_group": "P4/nmm", "property": "electric field gradients and quadrupole couplings", "method": {"name": "r²SCAN+rVV10", "program": "dft", "known_error": "In our tests on 74 crystals, 83 quadrupole couplings of various elements lay typically 10% from the measured ones, and within 25% four times in five, though small ones can be far off."}, "notes": ["The gradients are for atoms at rest. Vzz is the tensor's principal value of largest size. A coupling is the size of eQVzz/h, for the isotope's tabulated quadrupole moment Q (Stone, IAEA, INDC(NDS)-0833, 2021).", "Spin–orbit coupling is left out, which can move the gradients at and beside Ta. In our tests it moved some heavy elements' by next to nothing, and Bi's in Bi₂Se₃ by over half."], "caution": "Some of these results are doubtful; see the notes after them.", "structure": {"origin_choice": 2, "cell": {"a": 3.958, "c": 10.903}, "sites": [["Ba", "2c", 0.25, 0.25, 0.2995], ["Ta", "2a", 0.75, 0.25, 0], ["P", "2c", 0.25, 0.25, 0.8455]], "relaxed_in": "r²SCAN+rVV10", "starting_structure": "a calculated one from the Alexandria database"}, "values": {"sites": {"Ba": {"Vzz_1e21_V_per_m2": -11.5, "asymmetry": 0.0, "Vzz_axis": "along c", "isotope": "137Ba", "quadrupole_coupling_size_MHz": 65.8, "highest_NQR_line_MHz": 32.9}, "Ta": {"Vzz_1e21_V_per_m2": 13.0, "asymmetry": 0.0, "isotope": "181Ta", "quadrupole_coupling_size_MHz": 1000, "highest_NQR_line_MHz": 214}, "P": {"Vzz_1e21_V_per_m2": -1.01, "asymmetry": 0.0}}}, "ground_state": {"method": "r²SCAN+rVV10", "program": "dft", "energy_above_hull_meV_per_atom": 131, "magnetic_order": "none"}, "notes_on_the_results": {"notes": ["At Ta and P, a coarser mesh of k-points may change the gradient by up to a quarter, or by 0.04 × 10²¹ V/m² where it is small."]}, "run_times": {"this_property": ["r²SCAN+rVV10 single point with electric field gradients (6 atoms, 2,250 k-points): 11 s on 16 vCPUs (Intel Xeon).", "r²SCAN+rVV10 single point with electric field gradients (6 atoms, 1,024 k-points): 24 s on 4 vCPUs (Intel Xeon).", "Together these used 4.5 vCPU-minutes."]}}